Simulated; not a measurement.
{"formula": "Ge5Te4S", "space_group": "Imm2", "property": "point defect", "of": {"defect": "Te vacancy", "site": ["Te", "4d", 0, 0.099, 0.1328]}, "method": {"name": "HSE06 supercell at one k-point, with the atoms held where r²SCAN+rVV10 left them after a search in PBEsol, and corrected for its size", "program": "VASP 6.6.1, with our DFT code for the band gap and the permittivities, our DFT code for the step to the valence-band top, and pydefect 0.10.1 for the correction", "known_error": "Seven anion vacancies' levels were 0.5 eV from measured ones on average. Any check of this hybrid's levels against measurement, here or in the notes, used r²SCAN's step from the supercell's highest filled level to the valence-band top. None was repeated with the hybrid's own step, which is used here. That step is calculated in our DFT code, and is taken to be the same in VASP. At its one k-point the perfect supercell has relaxed to a structure that differs by 0.09 Å (root mean square) from the crystal's own cell. The band edges are that cell's, and the supercell's may differ, so the levels' places in the gap are less sure."}, "notes": ["A shallow level's depth isn't the hybrid's own, since the model takes its mass and permittivity from the study in r²SCAN."], "caution": "Some of these results are doubtful; see the notes after them.", "structure": {"cell": {"a": 4.07, "b": 29.217, "c": 4.345}, "sites": [["Ge", "2a", 0, 0, 0], ["Ge", "4d", 0, 0.2, 0.0633], ["Ge", "4d", 0, 0.4055, 0.0676], ["Te", "4d", 0, 0.099, 0.1328], ["Te", "4d", 0, 0.3021, 0.1307], ["S", "2b", 0, 0.5, 0.1501]], "relaxed_in": "r²SCAN+rVV10", "starting_structure": "a calculated one from the Alexandria database"}, "values": {"host_band_gap_eV": 0.55, "stable_charges": [0, -1, -2], "further_charges_may_be_stable": true, "transition_levels": [{"charges": "0/-1", "above_valence_band_eV": 0.0, "below_conduction_band_eV": 0.55, "kind": "shallow acceptor"}, {"charges": "-1/-2", "above_valence_band_eV": null, "below_conduction_band_eV": null}]}, "ground_state": {"method": "r²SCAN+rVV10", "program": "our DFT code", "energy_above_hull_meV_per_atom": 73, "magnetic_order": "none"}, "notes_on_the_results": {"notes": ["Charges from +2 to −4 were calculated, in a supercell of 60 atoms whose images lie 9.6 Å apart. There, at one mean-value k-point, away from Γ, VASP relaxed 24 defect structures with PBEsol, and then, with r²SCAN+rVV10, the best at each charge that the defect held. A relaxation stops, often at its first step in the second functional, once it is predicted to gain under 4 meV more in the first or 8 meV in the second, and that gain is counted. One that runs out of steps may have up to 50 meV left. The size correction (after Kumagai and Oba) uses a static permittivity taken as 37 to over 200 by axis. In our DFT code's perturbation theory with r²SCAN a polar vibration is imaginary, at 72i cm⁻¹, perhaps only for want of k-points, and that vibration is taken as real and very soft. That functional gives this crystal a direct gap of only 0.47 eV, so the permittivity is a rough one, from a coarse k-mesh that avoids the points of high symmetry. Of two sites it is on the one that is lowest at a charge of +2, by 0.05 eV in PBEsol. Its other charges were started only there, and on another site its levels may differ.", "VASP then ran HSE06 on four of the defect's structures and on the perfect cell, with the atoms held. Those are the states that were stable in r²SCAN or might become so, and the hybrid hasn't tested any other charge. The valence-band top is the perfect cell's highest level, moved by HSE06's own step from its k-point to the true top, and the gap of 0.6 eV is HSE06's by our DFT code. These values leave out spin–orbit coupling, which narrows the ground state's gap by 0.07 eV. The step from the perfect cell's highest filled level to the valence-band top is 0.30 eV, by two HSE06 runs in our DFT code on r²SCAN+rVV10's structures: the perfect supercell at its one k-point, and the crystal's own cell on a k-mesh. Having only one k-point shifts that level, usually downwards through the exact exchange, and counting the step from it cancels that error.", "The study in r²SCAN has these doubts. A charge more negative than −2 would be unusual for this defect, and isn't counted. Whether a charge more negative than −2 is stable isn't known, since that turns on an energy that this method can't give. The hybrid ran only on its structures, so a level beside a charge of −3 isn't settled here either.", "A carrier is widely spread in the hybrid. In so small a cell its exchange with itself and the size correction then make its level too deep, so that isn't settled. In our tests such acceptors came out 0.15 to 0.35 eV deeper than measured.", "A charge of −3 or −4 isn't counted, since its last carriers are probably the band's own, which only so small a cell holds near the defect.", "As the Fermi level rises through the gap, the defect's charge seems to go from 0 to −1, then −2, then −3, then −4. (0/−1) is shallow: no deeper state of its hole was found, and a hydrogen-like model with a calculated band mass of 0.15 free-electron masses binds it by under 0.01 eV. (−1/−2) is shallow: no deeper state of its hole was found, and a hydrogen-like model with a calculated band mass of 0.15 free-electron masses binds it by under 0.01 eV. (−2/−3) isn't settled, and came out 0.08 eV above the valence-band top and 0.47 eV below the conduction-band bottom. (−3/−4) isn't settled, and came out 0.17 eV above the valence-band top and 0.38 eV below the conduction-band bottom. No positive state was found to be stable in the gap.", "Counting from the valence-band top, the study from r²SCAN+rVV10's energies, in the same gap, has (0/−1) shallow, under 0.01 eV from the valence-band top by a hydrogen-like model; (−1/−2) shallow, under 0.01 eV from the valence-band top by a hydrogen-like model; (−2/−3) at 0.02 eV; (−3/−4) at 0.08 eV. Not all of that study's levels are settled.", "At a charge of −2, one Ge atom nearby moves 2.6 Å, into the empty site, and then has 5 Ge at 2.55 to 2.99 Å. At a charge of −3, with one unpaired electron and 45% of the atoms' spin on four Ge and three Te, one Ge atom nearby moves 2.6 Å, into the empty site, and then has 5 Ge at 2.55 to 2.95 Å. At a charge of −4, one Ge atom nearby moves 2.7 Å, into the empty site, and then has 5 Ge at 2.56 to 2.93 Å.", "In HSE06 some of the charge is in a band at a charge of −1, so that state is left out.", "At a charge of −2 and −3 a carrier has a wide orbital, which in so small a cell gains up to 0.08 eV too much by exchange with itself, so it may be bound that much less.", "At a charge of −3 or −4 the defect has more electrons than its kind usually holds. The extra electrons may be trapped on the host's atoms beside it, and no run shows whether they would be lower if trapped far away.", "These further numbers aren't settled. A state at a charge of −1 isn't counted, since some of the charge is in a band. If it is counted, then by HSE06's own states, at −1, −2, −3 and −4, (−1/−2) lies 0.22 eV inside the valence band. The energy of so spread a hole depends on the cell. At its one k-point, the perfect crystal's highest filled level lies 0.30 eV below the valence-band top, and the hole gains up to 0.08 eV by exchange with itself.", "At a charge of −2, −3 and −4 it has in effect become Ge on Te's site beside a vacancy of Ge. No barrier to that change was calculated, so a plain vacancy may persist, with other levels. Only the nearest neighbours are listed, so longer bonds may be left out.", "The remaining notes are on the crystal's structure and ground state.", "In r²SCAN+rVV10, a gap as narrow as this crystal's is often half the real one, or less."]}, "run_times": {"this_property": ["Our DFT code, r²SCAN single point, 2 runs (10 atoms): 12 s (49 k-points) and 18 s (192 k-points) on 4 vCPUs (AMD EPYC).", "Our DFT code, r²SCAN single point with band energies (10 atoms, 120 k-points, bands at 128 k-points): 17 s on 16 vCPUs (AMD EPYC).", "Our DFT code, r²SCAN single point with band energies, 3 runs (10 atoms): from 21 s (120 k-points, bands at 48 k-points) to 24 s (120 k-points, bands at 63 k-points) on 4 vCPUs (AMD EPYC), summing to 66 s.", "Our DFT code, HSE06 single point with band energies (10 atoms, 81 k-points, bands at 6 k-points): 4.8 min on 16 vCPUs (AMD EPYC).", "Our DFT code, r²SCAN DFPT permittivity and Born charges with their ground state (10 atoms, 49 k-points): 3.5 min on 16 vCPUs (AMD EPYC).", "Our DFT code, r²SCAN DFPT Γ-point phonons with their ground state (10 atoms, 49 k-points): 18 min on 16 vCPUs (AMD EPYC).", "pydefect, finite-size charge corrections, 28 runs: 3 to 4 s each on 4 vCPUs (AMD EPYC), summing to 96 s.", "Our DFT code, HSE06 single point of the perfect supercell for the step to the valence-band top (60 atoms, 1 k-point): 18 s on 16 vCPUs (Intel Xeon).", "Our DFT code, HSE06 single point with band edges for the step to the valence-band top (10 atoms, 72 k-points): 20 s on 16 vCPUs (Intel Xeon).", "Its runs, timed or not, include those on the perfect crystal, and the semilocal search for the defect's structures."]}}